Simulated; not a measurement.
{"formula": "ZnIn2Te2Se2", "space_group": "P1", "property": "effective masses", "method": {"name": "r²SCAN+rVV10 without spin–orbit coupling or phonons, as the bare bands' conductivity masses, averaged over each edge's carriers at 300 K", "program": "The DFT code and BoltzTraP2 26.3.1", "known_error": "In our tests against HSE06 with spin–orbit coupling, r²SCAN's mean masses were 8% off for the electrons of 12 semiconductors and 13% off for the holes of nine, which were mostly too light."}, "notes": ["A carrier's mass is the harmonic mean over directions.", "The distance to the next band is the least at one k-point, among the states within 0.1 eV of the edge.", "Spin–orbit coupling on its heavy atoms can change the masses markedly.", "The remaining notes are on the crystal's structure and ground state.", "The gap in r²SCAN+rVV10 is typically 20 to 30% too narrow, by our tests.", "With spin–orbit coupling a gap in r²SCAN+rVV10 is usually too narrow, so it needn't be nearer the real one than the gap without."], "structure": {"cell": {"a": 5.873, "b": 5.975, "c": 7.273, "alpha": 113.28, "beta": 113.78, "gamma": 89.95}, "sites": [["Zn", "1a", 0, 0, 0], ["In", "1a", 0.5018, 0.4708, 0.0062], ["In", "1a", 0.7307, 0.2332, 0.5034], ["Te", "1a", 0.1323, 0.6365, 0.7302], ["Te", "1a", 0.9264, 0.8531, 0.2739], ["Se", "1a", 0.344, 0.367, 0.2568], ["Se", "1a", 0.6118, 0.0805, 0.7504]], "relaxed_in": "r²SCAN+rVV10", "starting_structure": "a calculated one from the Open Quantum Materials Database"}, "values": {"electron_mass_mₑ": 0.15, "electron_masses_by_direction_mₑ": {"at 6° from [01−1]": 0.12, "at 13° from a": 0.14, "at 21° from [111]": 0.19}, "electron_density_of_states_mass_mₑ": 0.14, "effective_density_of_conduction_states_at_300_K_per_cm3": 1.3e+18, "conduction_bottom_at": "Γ", "distance_to_the_next_conduction_band_eV": 0.84, "hole_mass_mₑ": 0.42, "hole_masses_by_direction_mₑ": {"at 10° from [01−1]": 0.17, "at 15° from the normal to the bc plane": 0.94, "at 19° from the normal to the ac plane": 3.5}, "hole_density_of_states_mass_mₑ": 0.82, "effective_density_of_valence_states_at_300_K_per_cm3": 1.8e+19, "valence_top_at": "Γ", "distance_to_the_next_valence_band_eV": 0.13}, "ground_state": {"method": "r²SCAN+rVV10", "program": "dft", "energy_above_hull_meV_per_atom": 10, "magnetic_order": "none"}, "run_times": {"this_property": ["r²SCAN+rVV10 single point with band energies, 5 runs (7 atoms, 48 k-points): from 13 s (bands at 148 k-points) to 23 s (bands at 304 k-points) on 16 vCPUs (AMD EPYC), summing to 84 s.", "BoltzTraP2, band interpolation and Boltzmann transport (7 atoms, 4 bands, 680 irreducible k-points): 10 s on 4 vCPUs (Intel Xeon).", "Together these used 23 vCPU-minutes."]}}